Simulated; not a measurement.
{"formula": "Ca5AgAl2", "space_group": "I4/mcm", "property": "relaxed structure and formation energy", "method": {"name": "r²SCAN", "program": "dft", "known_error": "On alloys and other crystals with few anions or none in our tests, it missed measured formation enthalpies by 0.05 eV per atom and volumes by 1.5% on average. Its competing phases and elements may have used any of our builds. Put on one zero, their energies agreed within 0.13 meV per atom in nine of ten, but about one magnetic run in fifty ended in another state."}, "notes": ["A learned potential took the relaxation's first steps, and DFT finished it. No distortion of lower symmetry was looked for, except any that an order of spins or orbitals brings, so the crystal may be unstable against one.", "The hull is built from a list of measured and predicted phases of these elements, in the same method. Most of those were relaxed by a learned potential and then loosely by DFT, which in a few left the potential's cell as it was.", "In our tests the cohesive energies of 22 transition metals missed by 0.4 eV per atom on average, and a compound carries its elements' errors in proportion.", "The states at the Fermi level are averaged over about 0.1 eV.", "A label such as Ca1 counts that element's sites, in the structure's order.", "The formation energy is relative to fcc Ca, fcc Ag and fcc Al.", "Our list of phases has no other structure of this formula, so none was compared."], "values": {"formation_energy_eV_per_atom": -0.198, "energy_above_hull_meV_per_atom": 44, "cohesive_energy_eV_per_atom": 2.76, "band_gap_eV": 0.0, "states_at_fermi_level_per_eV_per_atom": 0.73, "unenhanced_sommerfeld_coefficient_mJ_per_K2_per_mol_of_atoms": 1.72, "density_g_per_cm3": 2.45, "volume_Å3_per_atom": 30.75, "magnetic_order": "none", "dimensions_of_bonding": 3, "is_polar": false, "nearest_neighbours_Å": {"Al–Al": 2.66, "Ca–Al": 3.19, "Ca–Ag": 3.41}, "neighbours": {"Ca1": "4 Al at 3.27 Å, 8 Ca at 3.70 Å and 2 Ag at 3.70 Å", "Ca2": "3 Al (2 at 3.19 and 1 at 3.25 Å), 2 Ag at 3.41 Å and 4 Ca (1 at 3.63, 2 at 3.70 and 1 at 3.95 Å)", "Ag": "10 Ca (8 at 3.41 and 2 at 3.70 Å)", "Al": "1 Al at 2.66 Å and 8 Ca (4 at 3.19, 2 at 3.25 and 2 at 3.27 Å)"}, "lowest_mixture_of_other_formulas": [{"formula": "Ca5Ag2Al", "space_group": "I4/mcm", "share_of_atoms": 0.5, "formation_energy_eV_per_atom": -0.252, "structure_is_from": "Alexandria"}, {"formula": "Ca8Al3", "space_group": "P-1", "share_of_atoms": 0.319, "formation_energy_eV_per_atom": -0.185, "structure_is_from": "the Materials Project"}, {"formula": "Ca4Al5", "space_group": "P6_3/mmc", "share_of_atoms": 0.181, "formation_energy_eV_per_atom": -0.315, "structure_is_by_analogy": true}], "energy_above_that_mixture_meV_per_atom": 44}, "structure": {"cell": {"a": 8.156, "c": 14.794}, "sites": [["Ca", "4c", 0, 0, 0], ["Ca", "16l", 0.1712, 0.6712, 0.1438], ["Ag", "4a", 0, 0, 0.25], ["Al", "8h", 0.3846, 0.8846, 0]], "relaxed_in": "r²SCAN", "before_relaxation": {"source": "a calculated one from the Alexandria database", "space_group": "I4/mcm", "cell": {"a": 8.127, "c": 14.864}, "sites": [["Ca", "4c", 0, 0, 0], ["Ca", "16l", 0.1705, 0.6705, 0.1442], ["Ag", "4a", 0, 0, 0.25], ["Al", "8h", 0.3837, 0.8837, 0]]}}, "notes_on_the_results": {"notes": ["The relaxed crystal is itself among the listed phases, one from Alexandria.", "No lower state came from starting with parallel or opposed spins."]}, "run_times": {"relaxation_and_ground_state": ["The learned potential PET-MAD, first guess at the structure, which DFT may not use (16 atoms): 12 s on 4 vCPUs (AMD EPYC).", "r²SCAN single point, 6 runs (16 atoms): from 10 s (75 k-points, light settings) to 50 s (3×3×3 k-mesh, spin-polarised) on 4 vCPUs (AMD EPYC), summing to 2.9 min.", "r²SCAN single point, 5 runs: from 12 s (16 atoms, 200 k-points) to 29 s (32 atoms, 36 k-points, spin-polarised, light settings) on 16 vCPUs (AMD EPYC), summing to 88 s.", "r²SCAN relaxation (16 atoms, 75 k-points, 8 steps): 12 s on 16 vCPUs (AMD EPYC).", "r²SCAN single point with band energies (16 atoms, 5×5×5 k-mesh, bands at 61 k-points): 17 s on 16 vCPUs (AMD EPYC).", "Together these used 43 vCPU-minutes."]}}